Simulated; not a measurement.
{"formula": "Tl2NiRh3F12", "space_group": "R-3m", "property": "plasma frequency and Fermi velocity", "method": {"name": "r²SCAN+U (U = 2.4 eV on Ni)", "program": "The DFT code and BoltzTraP2 26.3.1", "known_error": "In our tests on 28 metals, its plasma frequencies missed the measured ones by 13% in the median and were mostly too high, most of all in the magnets Fe and FeSn, at 1.7 and 2.6 times the measured."}, "notes": ["BoltzTraP2 interpolated the bands from 231 irreducible k-points. The sums over the Fermi surface are at 300 K, without spin–orbit coupling. The plasma frequency is Drude's, unscreened. All electrons are taken to have one mean free path λ, which isn't calculated. Correlations that make electrons heavier are left out.", "These figures depend on the U, and this method can leave a real Mott insulator metallic.", "These are the figures of the magnetic order that is given, and can change much with that order.", "The remaining notes are on the crystal's structure and ground state.", "r²SCAN+U can choose the wrong magnetic order, or give one to a crystal that really has none."], "caution": "Some of these results are doubtful; see the notes after them.", "structure": {"cell": {"a": 7.426, "c": 17.835}, "sites": [["Tl", "6c", 0, 0, 0.3435], ["Ni", "3a", 0, 0, 0], ["Rh", "9d", 0.5, 0, 0.5], ["F", "18h", 0.1317, 0.8683, 0.9418], ["F", "18h", 0.1305, 0.8695, 0.198]], "relaxed_in": "r²SCAN+U (U = 2.4 eV on Ni)", "starting_structure": "a calculated one from the Alexandria database"}, "values": {"plasma_frequency_eV": 0.77, "rms_fermi_velocity_1e5_m_per_s": 1.14, "resistivity_times_mean_free_path_1e-16_ohm_m2": 108, "lowest_plasma_frequency_eV": 0.04, "highest_plasma_frequency_eV": 0.95, "resistivity_times_mean_free_path_along_best_axis_1e-16_ohm_m2": 71.9, "resistivity_times_mean_free_path_along_worst_axis_1e-16_ohm_m2": null, "spin_polarisation_of_current_percent": -100}, "ground_state": {"method": "r²SCAN+U", "program": "dft", "energy_above_hull_meV_per_atom": 51, "magnetic_order": "ferromagnetic"}, "notes_on_the_results": {"notes": ["The plasma frequency is 0.95 eV in the ab plane and 0.04 along c, with a root mean square of 0.77.", "The resistivity times λ is 71.9 × 10⁻¹⁶ Ω m² in the ab plane and 39000 along c, with a harmonic mean of 108. A product of over 999 isn't given as a value, since it is only rough, and the k-mesh's noise can make it far too low.", "The mean plasma frequency is 0.00 eV for the majority spin and 0.77 eV for the minority spin, which add in squares. In these sums the two spins have 0.00 and 0.28 states per eV and atom. With one relaxation time, the current's spin polarisation is 100%, in favour of the minority spin.", "A plasma frequency under 0.2 eV may be mostly the k-mesh's noise.", "The remaining notes are on the crystal's structure and ground state.", "The ground state's Fermi level lies about 0.2 eV above a gap of about 0.9 eV, with 1 electron between them for every 18 atoms.", "The crystal comes out as a metal with its U, which suits insulators: a U favours moments, and an order of charges or orbitals that would open a gap can be missed."]}, "run_times": {"this_property": ["r²SCAN+U single point with band energies, 5 runs (18 atoms, 400 k-points, spin-polarised): from 15 s (bands at 85 k-points) to 2.1 min (bands at 231 k-points) on 16 vCPUs, summing to 5.2 min.", "BoltzTraP2, band interpolation and Boltzmann transport, 3 runs (18 atoms, 3 bands): from 3 s (44 irreducible k-points) to 3 s (231 irreducible k-points) on 4 vCPUs (AMD EPYC), summing to 9 s.", "Together these used 84 vCPU-minutes."]}}